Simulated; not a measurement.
{"formula": "Ti2MnAu", "space_group": "P4/mmm", "property": "orbital make-up of the electronic states", "method": {"name": "r²SCAN, with Löwdin's projections of the states", "program": "our DFT code", "known_error": "In our tests on 61 crystals, our DFT code and VASP agreed within 0.05 eV on a centre and 1 point on a share nine times in ten, but another choice of orbitals often changes a share by 10 to 60% of itself, and typically moves a centre by 0.1 eV, or by 0.3 for an early metal's d and 0.7 for a metal's p."}, "notes": ["Our DFT code projects the states on free atoms' orbitals, made orthogonal by Löwdin's method, and our own script averages over energy, so counts and shares are approximate.", "A shell's centre is the mean energy of the middle 80% of its filled states, over all its element's atoms, and its marks are the means around their 10% and 90% points. Its count includes its share of the bonds, so a formally empty shell has one too.", "Energies are from the Fermi level, and states are counted down to −12 eV, or −17 for Ti 3d. A shell may have gaps between its marks, so its centre is a mean and needn't be a level. Weight in a distant band can pull a mark far out, and the centre too.", "Densities of states are of both spins, and are converged to about 5%, except beside narrow peaks and in dips. Those at the Fermi level are averaged over about 0.1 eV, so beside a steep edge they take in its tail.", "The rest of the states lies in shells that aren't named, such as most elements' outer s, or in no orbital, as between the atoms. Most metals' empty p shells aren't projected on, so their neighbours' counts and shares take in part of that weight.", "These states are calculated without spin–orbit coupling, which would split Au 5d.", "The remaining notes are on the crystal's structure and ground state.", "r²SCAN can give a metal moments that are too large, or that the real one lacks, and can choose the wrong order."], "values": {"filled_shells": {"Ti 3d": {"electrons_per_atom": 2.9, "centre_eV": -1.82, "lower_mark_eV": -4.8, "upper_mark_eV": -0.5}, "Mn 3d": {"electrons_per_atom": 5.7, "centre_eV": -2.77, "lower_mark_eV": -3.8, "upper_mark_eV": -1.2}, "Au 5d": {"electrons_per_atom": 9.6, "centre_eV": -5.39, "lower_mark_eV": -6.4, "upper_mark_eV": -3.7}}, "states_at_the_fermi_level_per_eV_per_atom": 0.6, "mean_states_per_eV_per_atom_in_ranges_from_the_fermi_level": {"−1.5 to 0 eV": 0.77, "−0.3 to 0 eV": 0.51, "0 to 0.3 eV": 1.03, "0 to 1.5 eV": 1.27}, "shares_at_the_fermi_level_percent": {"Ti 3d": 64, "Mn 3d": 12, "Au 5d": 5, "the rest": 20}, "states_at_the_fermi_level_per_eV_per_atom_of_its_element": {"Ti 3d": 0.76, "Mn 3d": 0.28, "Au 5d": 0.12}}, "structure": {"cell": {"a": 2.986, "c": 7.286}, "sites": [["Ti", "2g", 0, 0, 0.2377], ["Mn", "1c", 0.5, 0.5, 0], ["Au", "1d", 0.5, 0.5, 0.5]], "relaxed_in": "r²SCAN", "starting_structure": "a calculated one from the Open Quantum Materials Database"}, "ground_state": {"method": "r²SCAN", "program": "our DFT code", "energy_above_hull_meV_per_atom": 48, "magnetic_order": "antiferromagnetic"}, "notes_on_the_results": {"notes": ["Within 1.5 eV of the Fermi level the density of states, per eV and atom and averaged over about 0.1 eV, is highest (1.59) at +0.95 eV. Within 1.5 eV of the Fermi level it is lowest (0.51) at −0.15 eV."]}, "run_times": {"this_property": ["Our DFT code, r²SCAN single point with density of states (8 atoms, 432 k-points, 2,420-point k-mesh for the density of states, spin-polarised): 18 s on 16 vCPUs (AMD EPYC)."]}}